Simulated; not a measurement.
{"material": "amorphous Y₀.₇Si₀.₃O₁.₄₁N₀.₁₆ on GaN", "family": "amorphous insulators on GaN and silicon carbide", "design": {"channel": "GaN", "host": "Y", "guest": "Si", "share": 0.3, "nitrogen": 0.1}, "what": "one periodic stack of amorphous Y₀.₇Si₀.₃O₁.₄₁N₀.₁₆ and GaN(0001), with two interfaces", "formula": "Ga120Y30H18N128O68Si13", "method": "Quenched from the melt with the learned potential PET-MAD, and partly relaxed in r²SCAN with the channel's inner planes held. The barriers use this stack's line-up, HSE06 edges for the channel, and dielectric-dependent PBE0 edges for the vibrating glass. The channel is two mirrored halves, whose backs are capped with hydrogen and face each other across a gap.", "check_against_measurements": {"summary": "Barriers for holes were compared with 18 photoemission values from three groups, mostly of simple oxides on GaN. A change of insulator within one group's values was 0.63 eV off, against 1.03 eV for predicting no change, but among the metal oxides alone it was hardly better than predicting no change. Barriers for electrons failed the same check (1.6 eV off, no better than no change), and oxynitrides, the interface's own dipole and the other properties are unchecked.", "properties": {"barrier for holes": {"bar": "missed, with an error in a change of 0.63 eV, where 0.5 was allowed and predicting no change gives 1.03", "least_change_taken_as_resolved": "0.65 eV"}}, "failed": {"barrier for electrons": "an error in a change of 1.63 eV, against a bar of 0.50 and 1.60 for predicting no change"}}, "known_limit": "Against 12 measured cases on GaN and SiC, ten of this method's conduction edges were within about 0.8 eV, as often high as low. MgO's was about 3 eV too low, and that of an oxide of Al and Ti 1.5 eV too high. So a change in the barrier for electrons between insulators was no better than predicting none.", "caveats": ["By our own rule, a cell is partly crystallised if its cations' strongest Bragg peak is over half a perfect crystal's. Glassy ones have 0.15 to 0.4 of it, and some lie between.", "The hybrid's gaps of these glasses can miss those of real films by about 2 eV either way. Silica's is 9.9 eV against a measured 8.9 (Afanas'ev and Stesmans, 2000), and MgO's barriers on GaN are 2.3 eV for holes and 0.1 for electrons, against a measured 1.2 and 2.8 (Supardan and colleagues, 2019)."], "quench_ps": 13.8, "partly_crystallised": false, "strongest_bragg_peak_of_the_cations": 0.199, "barriers_ev": {"electrons": 1.604, "holes": 0.95}, "r2scan_gap_at_one_k_point_ev": 2.14, "largest_force_left_ev_angstrom": 0.111, "structure_from_learned_potential": {"lattice_angstrom": [[9.567, 5.524, 0.0], [-9.567, 5.524, 0.0], [0.0, 0.0, 46.335]], "sites_fractional": [["Ga", 0.9932, 0.4988, 0.6007], ["Ga", 0.1634, 0.8321, 0.6034], ["Ga", 0.0004, 0.9999, 0.6043], ["Ga", 0.1642, 0.339, 0.6046], ["Ga", 0.3303, 0.6661, 0.6043], ["Ga", 0.3349, 0.1695, 0.6017], ["Ga", 0.4975, 0.5015, 0.608], ["Ga", 0.6644, 0.8302, 0.6073], ["Ga", 0.4934, 0.9906, 0.6066], ["Ga", 0.6568, 0.3259, 0.6089], ["Ga", 0.8272, 0.6623, 0.6034], ["Ga", 0.8327, 0.1662, 0.6069], ["N", 0.1649, 0.6677, 0.5904], ["N", 0.3327, 0.9985, 0.5909], ["N", 0.1639, 0.1703, 0.5916], ["N", 0.3312, 0.5006, 0.5915], ["N", 0.4984, 0.8287, 0.5917], ["N", 0.4998, 0.3369, 0.5915], ["N", 0.6617, 0.6653, 0.5916], ["N", 0.8323, 0.9985, 0.5929], ["N", 0.6622, 0.1605, 0.5931], ["N", 0.8234, 0.4928, 0.5909], ["N", 0.9966, 0.8323, 0.5908], ["N", 0.9951, 0.3305, 0.5906], ["Ga", 0.1674, 0.6673, 0.5485], ["Ga", 0.3343, 0.9997, 0.549], ["Ga", 0.166, 0.1674, 0.5491], ["Ga", 0.334, 0.5001, 0.5496], ["Ga", 0.5004, 0.8331, 0.5497], ["Ga", 0.5018, 0.3354, 0.5497], ["Ga", 0.665, 0.6664, 0.5498], ["Ga", 0.8325, 0.9996, 0.5501], ["Ga", 0.6661, 0.1664, 0.5506], ["Ga", 0.8305, 0.4983, 0.5491], ["Ga", 0.9994, 0.8331, 0.5489], ["Ga", 0.999, 0.3318, 0.5488], ["N", 0.0, 0.5, 0.5357], ["N", 0.1667, 0.8333, 0.5357], ["N", 0.0, 0.0, 0.5357], ["N", 0.1667, 0.3333, 0.5357], ["N", 0.3333, 0.6667, 0.5357], ["N", 0.3333, 0.1667, 0.5357], ["N", 0.5, 0.5, 0.5357], ["N", 0.6667, 0.8333, 0.5357], ["N", 0.5, 0.0, 0.5357], ["N", 0.6667, 0.3333, 0.5357], ["N", 0.8333, 0.6667, 0.5357], ["N", 0.8333, 0.1667, 0.5357], ["Ga", 0.0, 0.5, 0.4934], ["Ga", 0.1667, 0.8333, 0.4934], ["Ga", 0.0, 0.0, 0.4934], ["Ga", 0.1667, 0.3333, 0.4934], ["Ga", 0.3333, 0.6667, 0.4934], ["Ga", 0.3333, 0.1667, 0.4934], ["Ga", 0.5, 0.5, 0.4934], ["Ga", 0.6667, 0.8333, 0.4934], ["Ga", 0.5, 0.0, 0.4934], ["Ga", 0.6667, 0.3333, 0.4934], ["Ga", 0.8333, 0.6667, 0.4934], ["Ga", 0.8333, 0.1667, 0.4934], ["N", 0.1667, 0.6667, 0.4796], ["N", 0.3333, 1.0, 0.4796], ["N", 0.1667, 0.1667, 0.4796], ["N", 0.3333, 0.5, 0.4796], ["N", 0.5, 0.8333, 0.4796], ["N", 0.5, 0.3333, 0.4796], ["N", 0.6667, 0.6667, 0.4796], ["N", 0.8333, 1.0, 0.4796], ["N", 0.6667, 0.1667, 0.4796], ["N", 0.8333, 0.5, 0.4796], ["N", 0.0, 0.8333, 0.4796], ["N", 1.0, 0.3333, 0.4796], ["Ga", 0.1667, 0.6667, 0.4374], ["Ga", 0.3333, 1.0, 0.4374], ["Ga", 0.1667, 0.1667, 0.4374], ["Ga", 0.3333, 0.5, 0.4374], ["Ga", 0.5, 0.8333, 0.4374], ["Ga", 0.5, 0.3333, 0.4374], ["Ga", 0.6667, 0.6667, 0.4374], ["Ga", 0.8333, 1.0, 0.4374], ["Ga", 0.6667, 0.1667, 0.4374], ["Ga", 0.8333, 0.5, 0.4374], ["Ga", 0.0, 0.8333, 0.4374], ["Ga", 1.0, 0.3333, 0.4374], ["N", 0.0, 0.5, 0.4236], ["N", 0.1667, 0.8333, 0.4236], ["N", 0.0, 0.0, 0.4236], ["N", 0.1667, 0.3333, 0.4236], ["N", 0.3333, 0.6667, 0.4236], ["N", 0.3333, 0.1667, 0.4236], ["N", 0.5, 0.5, 0.4236], ["N", 0.6667, 0.8333, 0.4236], ["N", 0.5, 0.0, 0.4236], ["N", 0.6667, 0.3333, 0.4236], ["N", 0.8333, 0.6667, 0.4236], ["N", 0.8333, 0.1667, 0.4236], ["Ga", 0.0, 0.5, 0.3813], ["Ga", 0.1667, 0.8333, 0.3813], ["Ga", 0.0, 0.0, 0.3813], ["Ga", 0.1667, 0.3333, 0.3813], ["Ga", 0.3333, 0.6667, 0.3813], ["Ga", 0.3333, 0.1667, 0.3813], ["Ga", 0.5, 0.5, 0.3813], ["Ga", 0.6667, 0.8333, 0.3813], ["Ga", 0.5, 0.0, 0.3813], ["Ga", 0.6667, 0.3333, 0.3813], ["Ga", 0.8333, 0.6667, 0.3813], ["Ga", 0.8333, 0.1667, 0.3813], ["N", 0.1667, 0.6667, 0.3675], ["N", 0.3333, 1.0, 0.3675], ["N", 0.1667, 0.1667, 0.3675], ["N", 0.3333, 0.5, 0.3675], ["N", 0.5, 0.8333, 0.3675], ["N", 0.5, 0.3333, 0.3675], ["N", 0.6667, 0.6667, 0.3675], ["N", 0.8333, 1.0, 0.3675], ["N", 0.6667, 0.1667, 0.3675], ["N", 0.8333, 0.5, 0.3675], ["N", 0.0, 0.8333, 0.3675], ["N", 1.0, 0.3333, 0.3675], ["H", 0.3333, 1.0, 0.3455], ["H", 0.1667, 0.1667, 0.3455], ["H", 0.3333, 0.5, 0.3455], ["H", 0.5, 0.8333, 0.3455], ["H", 0.6667, 0.6667, 0.3455], ["H", 0.6667, 0.1667, 0.3455], ["H", 0.8333, 0.5, 0.3455], ["H", 0.0, 0.8333, 0.3455], ["H", 1.0, 0.3333, 0.3455], ["Ga", 0.0028, 0.5003, 0.9949], ["Ga", 0.167, 0.8357, 0.0011], ["Ga", 0.9942, 0.9921, 0.0011], ["Ga", 0.1718, 0.3368, 0.0004], ["Ga", 0.3358, 0.6678, 0.0034], ["Ga", 0.3309, 0.1659, 0.9982], ["Ga", 0.5041, 0.5023, 0.997], ["Ga", 0.6679, 0.8303, 0.0038], ["Ga", 0.5038, 0.0026, 0.0043], ["Ga", 0.6711, 0.3323, 0.9965], ["Ga", 0.8328, 0.6636, 0.9991], ["Ga", 0.8392, 0.1658, 0.9989], ["N", 0.1664, 0.6665, 0.0132], ["N", 0.335, 0.0033, 0.0142], ["N", 0.1636, 0.1628, 0.0128], ["N", 0.3397, 0.5019, 0.0141], ["N", 0.5014, 0.8337, 0.0163], ["N", 0.5014, 0.3322, 0.0113], ["N", 0.6675, 0.6628, 0.0143], ["N", 0.8338, 0.999, 0.0155], ["N", 0.6731, 0.1699, 0.0134], ["N", 0.8357, 0.4975, 0.012], ["N", 0.9977, 0.8297, 0.0145], ["N", 0.0037, 0.3366, 0.0129], ["Ga", 0.1651, 0.6656, 0.0557], ["Ga", 0.3329, 0.0009, 0.0563], ["Ga", 0.1665, 0.1661, 0.0556], ["Ga", 0.335, 0.4998, 0.0562], ["Ga", 0.5003, 0.8332, 0.0577], ["Ga", 0.5009, 0.3335, 0.0545], ["Ga", 0.6667, 0.6649, 0.0561], ["Ga", 0.8339, 0.0009, 0.0568], ["Ga", 0.6691, 0.169, 0.0558], ["Ga", 0.834, 0.4992, 0.0546], ["Ga", 0.9989, 0.8324, 0.0563], ["Ga", 0.0004, 0.3346, 0.0551], ["N", 0.0, 0.5, 0.0699], ["N", 0.1667, 0.8333, 0.0699], ["N", 0.0, 0.0, 0.0699], ["N", 0.1667, 0.3333, 0.0699], ["N", 0.3333, 0.6667, 0.0699], ["N", 0.3333, 0.1667, 0.0699], ["N", 0.5, 0.5, 0.0699], ["N", 0.6667, 0.8333, 0.0699], ["N", 0.5, 0.0, 0.0699], ["N", 0.6667, 0.3333, 0.0699], ["N", 0.8333, 0.6667, 0.0699], ["N", 0.8333, 0.1667, 0.0699], ["Ga", 0.0, 0.5, 0.1121], ["Ga", 0.1667, 0.8333, 0.1121], ["Ga", 0.0, 0.0, 0.1121], ["Ga", 0.1667, 0.3333, 0.1121], ["Ga", 0.3333, 0.6667, 0.1121], ["Ga", 0.3333, 0.1667, 0.1121], ["Ga", 0.5, 0.5, 0.1121], ["Ga", 0.6667, 0.8333, 0.1121], ["Ga", 0.5, 0.0, 0.1121], ["Ga", 0.6667, 0.3333, 0.1121], ["Ga", 0.8333, 0.6667, 0.1121], ["Ga", 0.8333, 0.1667, 0.1121], ["N", 0.1667, 0.6667, 0.1259], ["N", 0.3333, 1.0, 0.1259], ["N", 0.1667, 0.1667, 0.1259], ["N", 0.3333, 0.5, 0.1259], ["N", 0.5, 0.8333, 0.1259], ["N", 0.5, 0.3333, 0.1259], ["N", 0.6667, 0.6667, 0.1259], ["N", 0.8333, 1.0, 0.1259], ["N", 0.6667, 0.1667, 0.1259], ["N", 0.8333, 0.5, 0.1259], ["N", 0.0, 0.8333, 0.1259], ["N", 1.0, 0.3333, 0.1259], ["Ga", 0.1667, 0.6667, 0.1682], ["Ga", 0.3333, 1.0, 0.1682], ["Ga", 0.1667, 0.1667, 0.1682], ["Ga", 0.3333, 0.5, 0.1682], ["Ga", 0.5, 0.8333, 0.1682], ["Ga", 0.5, 0.3333, 0.1682], ["Ga", 0.6667, 0.6667, 0.1682], ["Ga", 0.8333, 1.0, 0.1682], ["Ga", 0.6667, 0.1667, 0.1682], ["Ga", 0.8333, 0.5, 0.1682], ["Ga", 0.0, 0.8333, 0.1682], ["Ga", 1.0, 0.3333, 0.1682], ["N", 0.0, 0.5, 0.182], ["N", 0.1667, 0.8333, 0.182], ["N", 0.0, 0.0, 0.182], ["N", 0.1667, 0.3333, 0.182], ["N", 0.3333, 0.6667, 0.182], ["N", 0.3333, 0.1667, 0.182], ["N", 0.5, 0.5, 0.182], ["N", 0.6667, 0.8333, 0.182], ["N", 0.5, 0.0, 0.182], ["N", 0.6667, 0.3333, 0.182], ["N", 0.8333, 0.6667, 0.182], ["N", 0.8333, 0.1667, 0.182], ["Ga", 0.0, 0.5, 0.2242], ["Ga", 0.1667, 0.8333, 0.2242], ["Ga", 0.0, 0.0, 0.2242], ["Ga", 0.1667, 0.3333, 0.2242], ["Ga", 0.3333, 0.6667, 0.2242], ["Ga", 0.3333, 0.1667, 0.2242], ["Ga", 0.5, 0.5, 0.2242], ["Ga", 0.6667, 0.8333, 0.2242], ["Ga", 0.5, 0.0, 0.2242], ["Ga", 0.6667, 0.3333, 0.2242], ["Ga", 0.8333, 0.6667, 0.2242], ["Ga", 0.8333, 0.1667, 0.2242], ["N", 0.1667, 0.6667, 0.238], ["N", 0.3333, 1.0, 0.238], ["N", 0.1667, 0.1667, 0.238], ["N", 0.3333, 0.5, 0.238], ["N", 0.5, 0.8333, 0.238], ["N", 0.5, 0.3333, 0.238], ["N", 0.6667, 0.6667, 0.238], ["N", 0.8333, 1.0, 0.238], ["N", 0.6667, 0.1667, 0.238], ["N", 0.8333, 0.5, 0.238], ["N", 0.0, 0.8333, 0.238], ["N", 1.0, 0.3333, 0.238], ["H", 0.3333, 1.0, 0.26], ["H", 0.1667, 0.1667, 0.26], ["H", 0.3333, 0.5, 0.26], ["H", 0.5, 0.8333, 0.26], ["H", 0.6667, 0.6667, 0.26], ["H", 0.6667, 0.1667, 0.26], ["H", 0.8333, 0.5, 0.26], ["H", 0.0, 0.8333, 0.26], ["H", 1.0, 0.3333, 0.26], ["O", 0.2237, 0.0046, 0.6876], ["Y", 0.0406, 0.5048, 0.7985], ["O", 0.8922, 0.7964, 0.7795], ["Y", 0.4923, 0.7778, 0.6775], ["O", 0.3997, 0.1439, 0.903], ["N", 0.6013, 0.9094, 0.8665], ["Y", 0.8255, 0.8065, 0.6732], ["Y", 0.8541, 0.3059, 0.9301], ["O", 0.144, 0.8713, 0.7358], ["Y", 0.022, 0.1908, 0.6774], ["Y", 0.2084, 0.1082, 0.7283], ["N", 0.8535, 0.1443, 0.9587], ["Si", 0.8136, 0.9825, 0.9492], ["Si", 0.1448, 0.516, 0.655], ["N", 0.0156, 0.5079, 0.9537], ["O", 0.926, 0.4142, 0.8774], ["O", 0.4404, 0.0501, 0.7705], ["Y", 0.5065, 0.3292, 0.9336], ["Y", 0.701, 0.6806, 0.9284], ["Y", 0.8635, 0.5606, 0.8621], ["N", 0.6395, 0.3098, 0.6492], ["O", 0.1348, 0.1991, 0.8297], ["O", 0.7041, 0.3557, 0.7496], ["Si", 0.6575, 0.9694, 0.8995], ["O", 0.8777, 0.6905, 0.8982], ["Y", 0.9073, 0.9777, 0.8685], ["O", 0.1106, 0.1026, 0.891], ["N", 0.7709, 0.8987, 0.8209], ["O", 0.3163, 0.154, 0.6415], ["Y", 0.1091, 0.1682, 0.9362], ["O", 0.8283, 0.6576, 0.6426], ["Y", 0.74, 0.2155, 0.8564], ["O", 0.6673, 0.572, 0.8418], ["Si", 0.5654, 0.6428, 0.7352], ["O", 0.6382, 0.0579, 0.8183], ["O", 0.2893, 0.6468, 0.7779], ["O", 0.2631, 0.8889, 0.8543], ["O", 0.6541, 0.4447, 0.6999], ["O", 0.224, 0.244, 0.6923], ["O", 0.1153, 0.5335, 0.6882], ["O", 0.4755, 0.4974, 0.6467], ["O", 0.4868, 0.9507, 0.6459], ["O", 0.4969, 0.9712, 0.9642], ["O", 0.6717, 0.3167, 0.9558], ["Y", 0.34, 0.9782, 0.9347], ["Y", 0.2801, 0.1139, 0.8653], ["Si", 0.1382, 0.8361, 0.8314], ["O", 0.0854, 0.3601, 0.7714], ["O", 0.9309, 0.6925, 0.6975], ["O", 0.4053, 0.1619, 0.8196], ["Y", 0.3493, 0.7608, 0.8758], ["O", 0.4722, 0.7785, 0.8205], ["Si", 0.3332, 0.062, 0.7925], ["O", 0.0563, 0.9209, 0.8385], ["O", 0.2412, 0.125, 0.7782], ["O", 0.057, 0.3114, 0.9141], ["O", 0.2718, 0.5525, 0.8893], ["O", 0.652, 0.3607, 0.8664], ["O", 0.3192, 0.7589, 0.7143], ["O", 0.9003, 0.1602, 0.8597], ["Si", 0.5666, 0.4474, 0.8649], ["Y", 0.9892, 0.0049, 0.7995], ["O", 0.6522, 0.7391, 0.706], ["O", 0.44, 0.2753, 0.7284], ["Y", 0.6774, 0.2073, 0.7827], ["O", 0.5698, 0.5002, 0.8982], ["O", 0.9528, 0.9706, 0.9599], ["O", 0.4064, 0.5559, 0.7231], ["O", 0.5306, 0.5131, 0.9572], ["Si", 0.5118, 0.8383, 0.9535], ["O", 0.8123, 0.1525, 0.7587], ["Y", 0.1002, 0.3523, 0.8684], ["O", 0.3204, 0.1617, 0.9575], ["Y", 0.6794, 0.6861, 0.7984], ["O", 0.1663, 0.8629, 0.6432], ["N", 0.6389, 0.5548, 0.7506], ["O", 0.2184, 0.8945, 0.7995], ["Y", 0.7518, 0.9541, 0.7318], ["N", 0.6614, 0.8401, 0.9623], ["O", 0.2944, 0.6516, 0.6453], ["Si", 0.9792, 0.229, 0.7516], ["O", 0.0093, 0.2917, 0.719], ["O", 0.1439, 0.3743, 0.6446], ["O", 0.4045, 0.3532, 0.8548], ["O", 0.2136, 0.3562, 0.9616], ["O", 0.4376, 0.5414, 0.8004], ["Y", 0.2092, 0.5172, 0.9346], ["O", 0.0347, 0.67, 0.8281], ["Y", 0.196, 0.517, 0.7317], ["Y", 0.6491, 0.1247, 0.6669], ["O", 0.6868, 0.1283, 0.9031], ["O", 0.6031, 0.7706, 0.7586], ["O", 0.3735, 0.6939, 0.9625], ["O", 0.008, 0.0983, 0.7545], ["O", 0.2225, 0.538, 0.8284], ["Y", 0.018, 0.6949, 0.9342], ["O", 0.6672, 0.8244, 0.647], ["O", 0.1614, 0.8619, 0.9622], ["O", 0.8357, 0.6693, 0.9594], ["O", 0.9152, 0.9919, 0.7004], ["N", 0.7874, 0.9398, 0.9125], ["Y", 0.3247, 0.3169, 0.8094], ["O", 0.0559, 0.6011, 0.7555], ["O", 0.0366, 0.0079, 0.6463], ["O", 0.5073, 0.8593, 0.918], ["O", 0.0099, 0.518, 0.6406], ["O", 0.8444, 0.1681, 0.6471], ["O", 0.62, 0.9787, 0.7015], ["Si", 0.3579, 0.6269, 0.8072], ["Y", 0.293, 0.8265, 0.7564], ["Y", 0.1573, 0.7805, 0.6917], ["O", 0.2254, 0.7799, 0.9108], ["Si", 0.6023, 0.4009, 0.7336], ["O", 0.8312, 0.3578, 0.8136], ["Y", 0.9148, 0.6786, 0.7453], ["Si", 0.187, 0.0134, 0.6546], ["Y", 0.4466, 0.3365, 0.6748], ["Y", 0.8235, 0.4969, 0.6684], ["Si", 0.6318, 0.9159, 0.8307]]}, "structure_after_r2scan": {"lattice_angstrom": [[9.567, 5.524, 0.0], [-9.567, 5.524, 0.0], [0.0, 0.0, 46.335]], "sites_fractional": [["Ga", 0.9935, 0.4985, 0.6012], ["Ga", 0.163, 0.8309, 0.6039], ["Ga", 0.9999, 0.9992, 0.6046], ["Ga", 0.1642, 0.3381, 0.6046], ["Ga", 0.3301, 0.6652, 0.6049], ["Ga", 0.3343, 0.1678, 0.6023], ["Ga", 0.4971, 0.5, 0.608], ["Ga", 0.6635, 0.8292, 0.6078], ["Ga", 0.4931, 0.9896, 0.6068], ["Ga", 0.6557, 0.324, 0.6087], ["Ga", 0.8274, 0.6631, 0.6035], ["Ga", 0.8331, 0.1659, 0.6072], ["N", 0.1651, 0.667, 0.5907], ["N", 0.3321, 0.9974, 0.5911], ["N", 0.1639, 0.1695, 0.5918], ["N", 0.3311, 0.5003, 0.5917], ["N", 0.4977, 0.8276, 0.592], ["N", 0.4983, 0.335, 0.5915], ["N", 0.6613, 0.665, 0.5917], ["N", 0.832, 0.9977, 0.5932], ["N", 0.6623, 0.1591, 0.5931], ["N", 0.8243, 0.4934, 0.5912], ["N", 0.9973, 0.8326, 0.5909], ["N", 0.9953, 0.3307, 0.5908], ["Ga", 0.1675, 0.6674, 0.5488], ["Ga", 0.3343, 0.9996, 0.5492], ["Ga", 0.1661, 0.1674, 0.5493], ["Ga", 0.334, 0.5003, 0.5497], ["Ga", 0.5003, 0.8329, 0.5499], ["Ga", 0.5014, 0.3351, 0.5498], ["Ga", 0.6649, 0.6664, 0.5499], ["Ga", 0.8324, 0.9995, 0.5503], ["Ga", 0.6661, 0.1661, 0.5507], ["Ga", 0.8306, 0.4984, 0.5493], ["Ga", 0.9995, 0.8332, 0.549], ["Ga", 0.9989, 0.3318, 0.549], ["N", 0.0, 0.5, 0.5357], ["N", 0.1667, 0.8333, 0.5357], ["N", 0.0, 0.0, 0.5357], ["N", 0.1667, 0.3333, 0.5357], ["N", 0.3333, 0.6667, 0.5357], ["N", 0.3333, 0.1667, 0.5357], ["N", 0.5, 0.5, 0.5357], ["N", 0.6667, 0.8333, 0.5357], ["N", 0.5, 0.0, 0.5357], ["N", 0.6667, 0.3333, 0.5357], ["N", 0.8333, 0.6667, 0.5357], ["N", 0.8333, 0.1667, 0.5357], ["Ga", 0.0, 0.5, 0.4934], ["Ga", 0.1667, 0.8333, 0.4934], ["Ga", 0.0, 0.0, 0.4934], ["Ga", 0.1667, 0.3333, 0.4934], ["Ga", 0.3333, 0.6667, 0.4934], ["Ga", 0.3333, 0.1667, 0.4934], ["Ga", 0.5, 0.5, 0.4934], ["Ga", 0.6667, 0.8333, 0.4934], ["Ga", 0.5, 0.0, 0.4934], ["Ga", 0.6667, 0.3333, 0.4934], ["Ga", 0.8333, 0.6667, 0.4934], ["Ga", 0.8333, 0.1667, 0.4934], ["N", 0.1667, 0.6667, 0.4796], ["N", 0.3333, 1.0, 0.4796], ["N", 0.1667, 0.1667, 0.4796], ["N", 0.3333, 0.5, 0.4796], ["N", 0.5, 0.8333, 0.4796], ["N", 0.5, 0.3333, 0.4796], ["N", 0.6667, 0.6667, 0.4796], ["N", 0.8333, 1.0, 0.4796], ["N", 0.6667, 0.1667, 0.4796], ["N", 0.8333, 0.5, 0.4796], ["N", 0.0, 0.8333, 0.4796], ["N", 1.0, 0.3333, 0.4796], ["Ga", 0.1667, 0.6667, 0.4374], ["Ga", 0.3333, 1.0, 0.4374], ["Ga", 0.1667, 0.1667, 0.4374], ["Ga", 0.3333, 0.5, 0.4374], ["Ga", 0.5, 0.8333, 0.4374], ["Ga", 0.5, 0.3333, 0.4374], ["Ga", 0.6667, 0.6667, 0.4374], ["Ga", 0.8333, 1.0, 0.4374], ["Ga", 0.6667, 0.1667, 0.4374], ["Ga", 0.8333, 0.5, 0.4374], ["Ga", 0.0, 0.8333, 0.4374], ["Ga", 1.0, 0.3333, 0.4374], ["N", 0.0, 0.5, 0.4236], ["N", 0.1667, 0.8333, 0.4236], ["N", 0.0, 0.0, 0.4236], ["N", 0.1667, 0.3333, 0.4236], ["N", 0.3333, 0.6667, 0.4236], ["N", 0.3333, 0.1667, 0.4236], ["N", 0.5, 0.5, 0.4236], ["N", 0.6667, 0.8333, 0.4236], ["N", 0.5, 0.0, 0.4236], ["N", 0.6667, 0.3333, 0.4236], ["N", 0.8333, 0.6667, 0.4236], ["N", 0.8333, 0.1667, 0.4236], ["Ga", 0.0, 0.5, 0.3813], ["Ga", 0.1667, 0.8333, 0.3813], ["Ga", 0.0, 0.0, 0.3813], ["Ga", 0.1667, 0.3333, 0.3813], ["Ga", 0.3333, 0.6667, 0.3813], ["Ga", 0.3333, 0.1667, 0.3813], ["Ga", 0.5, 0.5, 0.3813], ["Ga", 0.6667, 0.8333, 0.3813], ["Ga", 0.5, 0.0, 0.3813], ["Ga", 0.6667, 0.3333, 0.3813], ["Ga", 0.8333, 0.6667, 0.3813], ["Ga", 0.8333, 0.1667, 0.3813], ["N", 0.1667, 0.6667, 0.3675], ["N", 0.3333, 1.0, 0.3675], ["N", 0.1667, 0.1667, 0.3675], ["N", 0.3333, 0.5, 0.3675], ["N", 0.5, 0.8333, 0.3675], ["N", 0.5, 0.3333, 0.3675], ["N", 0.6667, 0.6667, 0.3675], ["N", 0.8333, 1.0, 0.3675], ["N", 0.6667, 0.1667, 0.3675], ["N", 0.8333, 0.5, 0.3675], ["N", 0.0, 0.8333, 0.3675], ["N", 1.0, 0.3333, 0.3675], ["H", 0.3333, 1.0, 0.3455], ["H", 0.1667, 0.1667, 0.3455], ["H", 0.3333, 0.5, 0.3455], ["H", 0.5, 0.8333, 0.3455], ["H", 0.6667, 0.6667, 0.3455], ["H", 0.6667, 0.1667, 0.3455], ["H", 0.8333, 0.5, 0.3455], ["H", 0.0, 0.8333, 0.3455], ["H", 1.0, 0.3333, 0.3455], ["Ga", 0.0045, 0.5033, 0.9954], ["Ga", 0.1676, 0.8378, 0.0014], ["Ga", 0.9959, 0.9948, 0.0013], ["Ga", 0.1731, 0.3389, 0.0006], ["Ga", 0.3385, 0.6712, 0.0034], ["Ga", 0.3326, 0.1694, 0.9987], ["Ga", 0.5061, 0.5054, 0.9972], ["Ga", 0.6702, 0.8336, 0.0036], ["Ga", 0.5053, 0.0045, 0.0043], ["Ga", 0.673, 0.3351, 0.9971], ["Ga", 0.8346, 0.6666, 0.9992], ["Ga", 0.8412, 0.1685, 0.999], ["N", 0.1692, 0.6696, 0.0134], ["N", 0.3369, 0.0058, 0.0141], ["N", 0.165, 0.1652, 0.0131], ["N", 0.3414, 0.5049, 0.0142], ["N", 0.5039, 0.8365, 0.0163], ["N", 0.5034, 0.3353, 0.0117], ["N", 0.6693, 0.6661, 0.0143], ["N", 0.8356, 0.0015, 0.0156], ["N", 0.6742, 0.1716, 0.0135], ["N", 0.8372, 0.5005, 0.0123], ["N", 0.999, 0.8324, 0.0148], ["N", 0.0053, 0.3388, 0.0132], ["Ga", 0.1654, 0.6659, 0.0557], ["Ga", 0.3332, 0.0012, 0.0563], ["Ga", 0.1664, 0.1664, 0.0557], ["Ga", 0.3352, 0.5002, 0.0561], ["Ga", 0.5005, 0.8335, 0.0576], ["Ga", 0.5012, 0.334, 0.0546], ["Ga", 0.6669, 0.6654, 0.056], ["Ga", 0.834, 0.0011, 0.0568], ["Ga", 0.6692, 0.1691, 0.0558], ["Ga", 0.8342, 0.4998, 0.0547], ["Ga", 0.9988, 0.8327, 0.0563], ["Ga", 0.0006, 0.3348, 0.0552], ["N", 0.0, 0.5, 0.0699], ["N", 0.1667, 0.8333, 0.0699], ["N", 0.0, 0.0, 0.0699], ["N", 0.1667, 0.3333, 0.0699], ["N", 0.3333, 0.6667, 0.0699], ["N", 0.3333, 0.1667, 0.0699], ["N", 0.5, 0.5, 0.0699], ["N", 0.6667, 0.8333, 0.0699], ["N", 0.5, 0.0, 0.0699], ["N", 0.6667, 0.3333, 0.0699], ["N", 0.8333, 0.6667, 0.0699], ["N", 0.8333, 0.1667, 0.0699], ["Ga", 0.0, 0.5, 0.1121], ["Ga", 0.1667, 0.8333, 0.1121], ["Ga", 0.0, 0.0, 0.1121], ["Ga", 0.1667, 0.3333, 0.1121], ["Ga", 0.3333, 0.6667, 0.1121], ["Ga", 0.3333, 0.1667, 0.1121], ["Ga", 0.5, 0.5, 0.1121], ["Ga", 0.6667, 0.8333, 0.1121], ["Ga", 0.5, 0.0, 0.1121], ["Ga", 0.6667, 0.3333, 0.1121], ["Ga", 0.8333, 0.6667, 0.1121], ["Ga", 0.8333, 0.1667, 0.1121], ["N", 0.1667, 0.6667, 0.1259], ["N", 0.3333, 1.0, 0.1259], ["N", 0.1667, 0.1667, 0.1259], ["N", 0.3333, 0.5, 0.1259], ["N", 0.5, 0.8333, 0.1259], ["N", 0.5, 0.3333, 0.1259], ["N", 0.6667, 0.6667, 0.1259], ["N", 0.8333, 1.0, 0.1259], ["N", 0.6667, 0.1667, 0.1259], ["N", 0.8333, 0.5, 0.1259], ["N", 0.0, 0.8333, 0.1259], ["N", 1.0, 0.3333, 0.1259], ["Ga", 0.1667, 0.6667, 0.1682], ["Ga", 0.3333, 1.0, 0.1682], ["Ga", 0.1667, 0.1667, 0.1682], ["Ga", 0.3333, 0.5, 0.1682], ["Ga", 0.5, 0.8333, 0.1682], ["Ga", 0.5, 0.3333, 0.1682], ["Ga", 0.6667, 0.6667, 0.1682], ["Ga", 0.8333, 1.0, 0.1682], ["Ga", 0.6667, 0.1667, 0.1682], ["Ga", 0.8333, 0.5, 0.1682], ["Ga", 0.0, 0.8333, 0.1682], ["Ga", 1.0, 0.3333, 0.1682], ["N", 0.0, 0.5, 0.182], ["N", 0.1667, 0.8333, 0.182], ["N", 0.0, 0.0, 0.182], ["N", 0.1667, 0.3333, 0.182], ["N", 0.3333, 0.6667, 0.182], ["N", 0.3333, 0.1667, 0.182], ["N", 0.5, 0.5, 0.182], ["N", 0.6667, 0.8333, 0.182], ["N", 0.5, 0.0, 0.182], ["N", 0.6667, 0.3333, 0.182], ["N", 0.8333, 0.6667, 0.182], ["N", 0.8333, 0.1667, 0.182], ["Ga", 0.0, 0.5, 0.2242], ["Ga", 0.1667, 0.8333, 0.2242], ["Ga", 0.0, 0.0, 0.2242], ["Ga", 0.1667, 0.3333, 0.2242], ["Ga", 0.3333, 0.6667, 0.2242], ["Ga", 0.3333, 0.1667, 0.2242], ["Ga", 0.5, 0.5, 0.2242], ["Ga", 0.6667, 0.8333, 0.2242], ["Ga", 0.5, 0.0, 0.2242], ["Ga", 0.6667, 0.3333, 0.2242], ["Ga", 0.8333, 0.6667, 0.2242], ["Ga", 0.8333, 0.1667, 0.2242], ["N", 0.1667, 0.6667, 0.238], ["N", 0.3333, 1.0, 0.238], ["N", 0.1667, 0.1667, 0.238], ["N", 0.3333, 0.5, 0.238], ["N", 0.5, 0.8333, 0.238], ["N", 0.5, 0.3333, 0.238], ["N", 0.6667, 0.6667, 0.238], ["N", 0.8333, 1.0, 0.238], ["N", 0.6667, 0.1667, 0.238], ["N", 0.8333, 0.5, 0.238], ["N", 0.0, 0.8333, 0.238], ["N", 1.0, 0.3333, 0.238], ["H", 0.3333, 1.0, 0.26], ["H", 0.1667, 0.1667, 0.26], ["H", 0.3333, 0.5, 0.26], ["H", 0.5, 0.8333, 0.26], ["H", 0.6667, 0.6667, 0.26], ["H", 0.6667, 0.1667, 0.26], ["H", 0.8333, 0.5, 0.26], ["H", 0.0, 0.8333, 0.26], ["H", 1.0, 0.3333, 0.26], ["O", 0.2118, 0.9959, 0.6883], ["Y", 0.04, 0.4907, 0.7986], ["O", 0.8795, 0.7469, 0.7824], ["Y", 0.4894, 0.7784, 0.6785], ["O", 0.4146, 0.1534, 0.9039], ["N", 0.6122, 0.9197, 0.8659], ["Y", 0.8241, 0.8081, 0.6739], ["Y", 0.8544, 0.3117, 0.9306], ["O", 0.1344, 0.8644, 0.7372], ["Y", 0.0236, 0.1937, 0.6783], ["Y", 0.2016, 0.1024, 0.7284], ["N", 0.8548, 0.1497, 0.9589], ["Si", 0.8181, 0.9891, 0.949], ["Si", 0.1449, 0.5136, 0.6554], ["N", 0.0204, 0.5129, 0.9545], ["O", 0.9171, 0.4267, 0.8798], ["O", 0.4292, 0.0423, 0.7723], ["Y", 0.5108, 0.3351, 0.9341], ["Y", 0.704, 0.6839, 0.9279], ["Y", 0.8618, 0.5784, 0.8605], ["N", 0.6374, 0.3079, 0.6489], ["O", 0.1177, 0.1279, 0.8326], ["O", 0.7063, 0.3647, 0.7511], ["Si", 0.6697, 0.9763, 0.8989], ["O", 0.8693, 0.6798, 0.8998], ["Y", 0.9318, 0.0019, 0.8657], ["O", 0.1206, 0.088, 0.8936], ["N", 0.774, 0.896, 0.819], ["O", 0.3145, 0.1478, 0.6421], ["Y", 0.1115, 0.1711, 0.9357], ["O", 0.8282, 0.6617, 0.6426], ["Y", 0.7381, 0.2183, 0.856], ["O", 0.6599, 0.5769, 0.8428], ["Si", 0.5628, 0.6432, 0.7345], ["O", 0.6337, 0.0503, 0.8174], ["O", 0.2816, 0.6435, 0.7809], ["O", 0.2712, 0.9024, 0.8542], ["O", 0.6528, 0.4337, 0.7001], ["O", 0.2239, 0.2392, 0.6921], ["O", 0.1133, 0.5207, 0.6889], ["O", 0.4758, 0.4927, 0.6467], ["O", 0.4869, 0.9511, 0.6461], ["O", 0.4966, 0.9734, 0.964], ["O", 0.6748, 0.3209, 0.9566], ["Y", 0.339, 0.9875, 0.9359], ["Y", 0.2937, 0.1203, 0.8662], ["Si", 0.1362, 0.8241, 0.8337], ["O", 0.0943, 0.3398, 0.7754], ["O", 0.9213, 0.6832, 0.6985], ["O", 0.4036, 0.1715, 0.8195], ["Y", 0.3609, 0.7815, 0.8773], ["O", 0.4728, 0.7599, 0.823], ["Si", 0.3274, 0.0686, 0.7931], ["O", 0.0078, 0.8472, 0.8427], ["O", 0.2393, 0.1328, 0.7774], ["O", 0.0619, 0.3191, 0.9141], ["O", 0.2713, 0.5726, 0.8902], ["O", 0.6479, 0.364, 0.8649], ["O", 0.3091, 0.7539, 0.7165], ["O", 0.9149, 0.1845, 0.858], ["Si", 0.5596, 0.4475, 0.8647], ["Y", 0.9881, 0.9611, 0.7984], ["O", 0.6518, 0.7427, 0.706], ["O", 0.4361, 0.2654, 0.7282], ["Y", 0.6719, 0.2037, 0.7831], ["O", 0.5632, 0.4988, 0.8983], ["O", 0.9571, 0.9787, 0.9605], ["O", 0.4054, 0.561, 0.7216], ["O", 0.5345, 0.5187, 0.9577], ["Si", 0.516, 0.8436, 0.9529], ["O", 0.8145, 0.1572, 0.7597], ["Y", 0.0902, 0.3887, 0.8703], ["O", 0.3233, 0.1683, 0.9581], ["Y", 0.6675, 0.6749, 0.7987], ["O", 0.1626, 0.8579, 0.6438], ["N", 0.6284, 0.5486, 0.7491], ["O", 0.1974, 0.9035, 0.8014], ["Y", 0.7491, 0.9553, 0.7324], ["N", 0.6657, 0.847, 0.9622], ["O", 0.2945, 0.6502, 0.6461], ["Si", 0.9812, 0.2162, 0.7545], ["O", 0.0213, 0.2842, 0.7223], ["O", 0.1446, 0.3727, 0.6445], ["O", 0.3956, 0.3553, 0.8549], ["O", 0.2147, 0.3588, 0.962], ["O", 0.4322, 0.5262, 0.7976], ["Y", 0.2128, 0.5214, 0.9358], ["O", 0.0719, 0.6565, 0.8313], ["Y", 0.1951, 0.512, 0.7324], ["Y", 0.6487, 0.1241, 0.6671], ["O", 0.6953, 0.1338, 0.9027], ["O", 0.6016, 0.7692, 0.7584], ["O", 0.3785, 0.699, 0.9625], ["O", 0.9904, 0.0731, 0.7564], ["O", 0.2225, 0.4969, 0.8271], ["Y", 0.02, 0.6982, 0.934], ["O", 0.6642, 0.8237, 0.6476], ["O", 0.1598, 0.8639, 0.9628], ["O", 0.8393, 0.6754, 0.9597], ["O", 0.9121, 0.9948, 0.7005], ["N", 0.8006, 0.9513, 0.9123], ["Y", 0.2852, 0.3065, 0.8115], ["O", 0.0492, 0.5813, 0.7556], ["O", 0.0344, 0.0065, 0.6465], ["O", 0.5178, 0.8642, 0.9175], ["O", 0.0104, 0.5178, 0.6413], ["O", 0.8444, 0.1684, 0.6474], ["O", 0.6154, 0.9796, 0.7023], ["Si", 0.3574, 0.6126, 0.8077], ["Y", 0.2789, 0.8201, 0.7585], ["Y", 0.148, 0.7753, 0.6939], ["O", 0.2311, 0.7959, 0.9112], ["Si", 0.5946, 0.3942, 0.7336], ["O", 0.827, 0.3552, 0.8134], ["Y", 0.8843, 0.6333, 0.7457], ["Si", 0.1825, 0.0081, 0.655], ["Y", 0.4453, 0.3316, 0.6747], ["Y", 0.8192, 0.497, 0.6673], ["Si", 0.6364, 0.9125, 0.8301]]}, "definitions": "The barrier for holes is the channel's valence edge less the insulator's, and that for electrons is the insulator's conduction edge less the channel's. By our own rule, the glass's valence edge passes over one filled level for every 20 anions, which in oxides usually puts it 0.2 to 0.7 eV under the highest, and with nitrogen can put it further. Its conduction edge passes over up to as many empty levels that are spread over fewer than ten atoms.", "run_times": ["r²SCAN and HSE06 on the channel's crystal (4 atoms): 11 s on 16 vCPUs (Intel Xeon).", "melt, quench and vibrations of the glass with PET-MAD, 6 runs (103 atoms): 1,673 to 2,345 s each on 4 vCPUs (AMD EPYC).", "r²SCAN relaxation of the glass in the DFT code, 6 runs (103 atoms): 147 to 451 s each on 16 vCPUs (AMD EPYC, Intel Xeon).", "levels of the glass in the DFT code, once with HSE06 and twice with dielectric-dependent PBE0, 6 runs (103 atoms): 207 to 325 s each on 16 vCPUs (AMD EPYC, Intel Xeon).", "melt and quench of the insulator on the channel with PET-MAD, 10 runs (287 atoms): 1,504 to 4,053 s each on 16 vCPUs (AMD EPYC).", "r²SCAN relaxation of the stack in the DFT code, 10 runs (377 atoms): 368 to 850 s each on 16 vCPUs (AMD EPYC, Intel Xeon)."]}